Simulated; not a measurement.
{"formula": "MgNiFe4O8", "space_group": "C2/m", "property": "magnetic ground state among collinear orders", "method": {"name": "r²SCAN+U (U = 2.4 eV on Ni and 2.5 eV on Fe)", "program": "dft", "known_error": "On oxides and halides with a U in our tests, it told rightly whether a magnet has a net moment or is an antiferromagnet in 158 of 184, missed measured ordered moments by 0.3 μB on average, and gave an order to 10 of 11 that really have none. Its competing phases and elements may have used one too. Put on one zero, their energies agreed within 0.13 meV per atom in nine of ten, but about one magnetic run in fifty ended in another state."}, "notes": ["The moments are spins alone, and a site's is that within a sphere whose radius is about 0.4 of its atom's shortest bond.", "A label such as Fe1 counts that element's sites, in the structure's order.", "In our tests on oxides, the gap in r²SCAN with a U missed measured ones by 0.5 eV on average, and was about as often too wide as too narrow."], "caution": "Some of these results are doubtful; see the notes after them.", "values": {"magnetic_order": "ferrimagnetic", "kind_of_order_is_decided_in_this_method": true, "net_moment_μB_per_formula_unit": 2.0, "magnetisation_T": 0.16, "site_moments_μB": {"Ni": 1.64, "Fe1": 3.95, "Fe2": -3.75, "O1": 0.05, "O2": 0.09}, "list_of_orders": [{"order": "the ground state's order (spins opposed in none of the Fe1–Ni pairs at 2.97 Å, all of the Fe1–Fe2 pairs at 3.45 Å and all at 3.51 Å)", "energy_meV_per_magnetic_atom": -200}, {"order": "spins opposed in all of the Fe1–Ni pairs at 2.97 Å, all of the Fe1–Fe2 pairs at 3.45 Å and all at 3.51 Å", "energy_meV_per_magnetic_atom": -156}, {"order": "spins opposed in none of the Fe1–Ni pairs at 2.97 Å, all of the Fe1–Fe2 pairs at 3.45 Å and none at 3.51 Å", "energy_meV_per_magnetic_atom": -150}, {"order": "Fe opposed to Ni (spins opposed in all of the Fe1–Ni pairs at 2.97 Å, none of the Fe1–Fe2 pairs at 3.45 Å and none at 3.51 Å)", "energy_meV_per_magnetic_atom": -37}, {"order": "parallel spins", "energy_meV_per_magnetic_atom": 0}]}, "measured": ["Measured on MgFe4NiO8 (alloy, Fd-3m): saturation moment per atom 0.2132 μB (nanostructure, 5 K, SQUID saturation magnetization)."], "structure": {"cell": {"a": 10.187, "b": 5.934, "c": 5.905, "beta": 124.88}, "sites": [["Mg", "2a", 0, 0, 0], ["Ni", "2c", 0, 0, 0.5], ["Fe", "4f", 0.25, 0.25, 0.5], ["Fe", "4i", 0.3799, 0, 0.1308], ["O", "4i", 0.2472, 0, 0.2627], ["O", "4i", 0.2486, 0, 0.7366], ["O", "8j", 0.0107, 0.2413, 0.2612]], "relaxed_in": "r²SCAN+U (U = 2.4 eV on Ni and 2.5 eV on Fe)", "starting_structure": "a calculated one from the Materials Project"}, "ground_state": {"method": "r²SCAN+U", "program": "dft", "energy_above_hull_meV_per_atom": 1}, "notes_on_the_results": {"notes": ["By their coarse meshes of k-points, the list's energies can be several meV off.", "Spins are parallel out to 2.97 Å, and opposed in all of the Fe1–Fe2 pairs at 3.43 Å and in all of the Fe2–Ni pairs at 3.46 Å.", "This is the lowest state found from 21 collinear starts. The list's distances and energies, per Ni or Fe atom, are from rougher runs with fewer k-points, on the structure relaxed from parallel spins. With the two compared states relaxed and with the full k-points, this state lies 208 meV per Ni or Fe atom below parallel spins. The list leaves out further states, from −137 up."]}}